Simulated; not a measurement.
{"formula": "Ag6NbCl12", "space_group": "R-3", "property": "orbital make-up of the electronic states", "method": {"name": "r²SCAN+rVV10, with Löwdin's projections of the states", "program": "our DFT code", "known_error": "In our tests on 61 crystals, our DFT code and VASP agreed within 0.05 eV on a centre and 1 point on a share nine times in ten, but another choice of orbitals often changes a share by 10 to 60% of itself, and typically moves a centre by 0.1 eV, or by 0.3 for an early metal's d and 0.7 for a metal's p."}, "notes": ["Our DFT code projects the states on free atoms' orbitals, made orthogonal by Löwdin's method, and our own script averages over energy, so counts and shares are approximate.", "A shell's centre is the mean energy of the middle 80% of its filled states, over all its element's atoms, and its marks are the means around their 10% and 90% points. Its count includes its share of the bonds, so a formally empty shell has one too.", "Energies are from the Fermi level, and states are counted down to −12 eV, or −17 for Nb 4d and Cl 3p. A shell may have gaps between its marks, so its centre is a mean and needn't be a level. Weight in a distant band can pull a mark far out, and the centre too.", "Densities of states are of both spins, and are converged to about 5%, except beside narrow peaks and in dips. Those at the Fermi level are averaged over about 0.1 eV, so beside a steep edge they take in its tail.", "The rest of the states lies in shells that aren't named, such as most elements' outer s, or in no orbital, as between the atoms. Most metals' empty p shells aren't projected on, so their neighbours' counts and shares take in part of that weight."], "caution": "The crystal's structure or ground state is in some doubt; see the notes after the results.", "values": {"filled_shells": {"Ag 4d": {"electrons_per_atom": 9.8, "centre_eV": -2.2, "lower_mark_eV": -3.9, "upper_mark_eV": -0.8}, "Nb 4d": {"electrons_per_atom": 3.5, "centre_eV": null, "lower_mark_eV": null, "upper_mark_eV": -1.7}, "Cl 3p": {"electrons_per_atom": 5.4, "centre_eV": -3.04, "lower_mark_eV": -4.8, "upper_mark_eV": -0.8}}, "states_at_the_fermi_level_per_eV_per_atom": 0.47, "mean_states_per_eV_per_atom_in_ranges_from_the_fermi_level": {"−1.5 to 0 eV": 0.94, "−0.3 to 0 eV": 0.81, "0 to 0.3 eV": 0.18, "0 to 1.5 eV": 0.25}, "shares_at_the_fermi_level_percent": {"Cl 3p": 49, "Ag 4d": 44, "Nb 4d": 2, "the rest": 5}, "states_at_the_fermi_level_per_eV_per_atom_of_its_element": {"Ag 4d": 0.66, "Nb 4d": 0.2, "Cl 3p": 0.36}}, "structure": {"cell": {"a": 11.546, "c": 11.536}, "sites": [["Ag", "18f", 0.0167, 0.2495, 0.6261], ["Nb", "3a", 0, 0, 0], ["Cl", "18f", 0.0046, 0.2076, 0.3837], ["Cl", "18f", 0.0257, 0.1785, 0.8811]], "relaxed_in": "r²SCAN+rVV10", "starting_structure": "a calculated one from the Alexandria database"}, "ground_state": {"method": "r²SCAN+rVV10", "program": "our DFT code", "energy_above_hull_meV_per_atom": 30, "magnetic_order": "none"}, "notes_on_the_results": {"notes": ["Part of Nb 4d lies far down, among the s bands, which pull its lower mark down to −12.1 eV, and can pull its centre too, which comes out at −4.77 eV, so neither is given as a value.", "Within 1.5 eV of the Fermi level the density of states, per eV and atom and averaged over about 0.1 eV, is highest (1.44) at +1.35 eV. It stays above half of that from +1.27 to +1.48 eV. Unaveraged, it is under 0.002, as in a gap or a very light band, from about +0.33 to +1.23 eV.", "The remaining notes are on the crystal's structure and ground state.", "The ground state's Fermi level lies about 0.3 eV below a gap of about 0.9 eV, with 1 hole between them for every 19 atoms.", "By the formula's charges, there are holes on its Ag or its anions, which r²SCAN+rVV10 may spread too far. So the real crystal may have moments or a gap, as most other salts with such holes do in our calculations."]}, "run_times": {"this_property": ["Our DFT code, r²SCAN+rVV10 single point with density of states (19 atoms, 5×5×5 k-mesh, 9×9×9 k-mesh for the density of states): 79 s on 16 vCPUs (Intel Xeon)."]}}